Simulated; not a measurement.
{"formula": "C12H12Cu2O4S4", "space_group": "P2_1/c", "property": "Bader charges", "method": {"name": "r²SCAN+rVV10, with Bader's analysis of the density", "program": "our DFT code", "known_error": "In our tests on over 100 crystals, our DFT code's and VASP's mean charges of an element differed by 0.01 e in the median, and by about 0.3 e at most, in perchlorates, where our DFT code's match a calculation with all the electrons."}, "notes": ["Sites are numbered by element in the order of the structure's list, and are given only where an element's atoms differ by 0.05 e or more.", "A Bader charge is not an oxidation state: in a salt it's usually smaller, and in an alloy it also counts how the atoms share the space.", "Our own script averages the atoms' charges, and gives any maximum of the density on a bond between two like atoms of a non-metal or metalloid to those atoms.", "The remaining notes are on the crystal's structure and ground state.", "r²SCAN binds monovalent Cu in oxides too weakly against divalent Cu and the metal, by about 0.1 eV for each Cu atom in our test against measurement. So it makes Cu₂O unstable against CuO and Cu, though the real one is stable.", "r²SCAN+rVV10 puts Cu's and Ag's filled d levels too high, so such a compound's gap is typically 0.6 to 1.1 eV too narrow, and can close."], "structure": {"cell": {"a": 6.718, "b": 12.681, "c": 9.897, "beta": 112.32}, "sites": [["Cu", "4e", 0.0333, 0.2007, 0.0874], ["H", "4e", 0.0138, 0.0339, 0.6215], ["H", "4e", 0.0744, 0.6053, 0.1352], ["H", "4e", 0.1944, 0.064, 0.4149], ["H", "4e", 0.2547, 0.7213, 0.7613], ["H", "4e", 0.3555, 0.6153, 0.8859], ["H", "4e", 0.4621, 0.213, 0.6265], ["C", "4e", 0.0278, 0.0436, 0.3501], ["C", "4e", 0.2132, 0.1707, 0.8481], ["C", "4e", 0.2795, 0.5199, 0.4284], ["C", "4e", 0.3602, 0.0817, 0.9282], ["C", "4e", 0.3748, 0.6987, 0.8667], ["C", "4e", 0.4197, 0.602, 0.5003], ["O", "4e", 0.127, 0.2263, 0.9153], ["O", "4e", 0.1926, 0.1824, 0.7169], ["S", "4e", -0.0041, 0.541, 0.3394], ["S", "4e", 0.3256, 0.7322, 0.5116]], "relaxed_in": "r²SCAN+rVV10", "starting_structure": "a measured one from the Crystallography Open Database"}, "values": {"mean_charges_e": {"Cu": 0.68, "H": 0.08, "C": 0.21, "O": -1.26, "S": 0.04}, "charges_of_unlike_sites_e": {"H1": 0.09, "H2": 0.08, "H3": 0.07, "H4": 0.08, "H5": 0.05, "H6": 0.12, "C1": -0.14, "C2": 1.77, "C3": -0.11, "C4": 0.01, "C5": -0.15, "C6": -0.11}, "mean_basin_volumes_Å3": {"Cu": 14.2, "H": 6.1, "C": 9.3, "O": 15.2, "S": 21.5}}, "ground_state": {"method": "r²SCAN+rVV10", "program": "our DFT code", "energy_above_hull_meV_per_atom": 230, "magnetic_order": "none"}, "notes_on_the_results": {"notes": ["The basins leave out 8% of the cell, where the density is under 0.001 electrons per bohr³."]}, "run_times": {"this_property": ["Our DFT code, r²SCAN+rVV10 single point with Bader charges (68 atoms, 48 k-points): 43 s on 16 vCPUs (AMD EPYC)."]}}